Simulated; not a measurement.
{"formula": "AgSnO(PO4)", "space_group": "C2/c", "property": "point defect", "of": {"defect": "Sb on Sn's site"}, "method": {"name": "HSE06 supercell at one k-point, with the atoms held where r²SCAN left them after a search in PBEsol, and corrected for its size", "program": "VASP 6.6.1, with our DFT code for the band gap and the permittivities, and pydefect 0.10.1 for the correction"}, "notes": ["Charges from +1 to −1 were calculated, in a supercell of 80 atoms whose images lie 10.3 Å apart. There, at one mean-value k-point, away from Γ, VASP relaxed eleven defect structures with PBEsol, and then, with r²SCAN, the best at each charge that the defect held. A relaxation stops, often at its first step in the second functional, once it is predicted to gain under 4 meV more in the first or 8 meV in the second, and that gain is counted. One that runs out of steps may have up to 50 meV left. The size correction (after Kumagai and Oba) uses a static permittivity of 8.1 to 11.5 by axis.", "Only the nearest neighbours are listed, so longer bonds may be left out.", "The remaining notes are on the crystal's structure and ground state.", "r²SCAN puts Cu's and Ag's filled d levels too high, so such a compound's gap is typically 0.8 to 1.5 eV too narrow, and can close."], "caution": "Some of these results are doubtful; see the notes after them.", "structure": {"cell": {"a": 6.944, "b": 8.795, "c": 7.253, "beta": 116.1}, "sites": [["Ag", "4e", 0, 0.3363, 0.25], ["Sn", "4a", 0, 0, 0], ["P", "4e", 0, 0.6818, 0.25], ["O", "4e", 0, 0.0827, 0.25], ["O", "8f", 0.0905, 0.2173, 0.6317], ["O", "8f", 0.1779, 0.4233, 0.9006]], "relaxed_in": "r²SCAN", "starting_structure": "a calculated one from the Alexandria database"}, "values": {"host_band_gap_eV": 3.19, "stable_charges": [1, -1], "transition_levels": [{"charges": "+1/-1", "above_valence_band_eV": 2.44, "below_conduction_band_eV": 0.76}]}, "ground_state": {"method": "r²SCAN", "program": "our DFT code", "energy_above_hull_meV_per_atom": 30, "magnetic_order": "none"}, "notes_on_the_results": {"notes": ["VASP then ran HSE06 on four of the defect's structures and on the perfect cell, with the atoms held. Those are the states that were stable in r²SCAN or might become so, and the hybrid hasn't tested any other charge. The valence-band top is the perfect cell's highest level, moved by r²SCAN's step from its k-point to the true top, and the gap of 3.2 eV is HSE06's by our DFT code. These values leave out spin–orbit coupling, which narrows the ground state's gap by 0.06 eV.", "As the Fermi level rises through the gap, the defect's charge goes from +1 to −1. (+1/−1) lies 2.44 eV above the valence-band top and 0.76 eV below the conduction-band bottom. It takes more than one electron at once (negative U), and there the charge 0 lies 0.13 eV higher.", "Counting from the valence-band top, the study from r²SCAN's energies, in the same gap, has (+1/0) at 2.09 eV; (0/−1) unsettled at 2.72 eV. That study's energy at a charge of 0 isn't plain r²SCAN's, whose self-interaction tends to spread a carrier. The trapped electron's energy is taken from its orbital, as calculated in the same structure without that carrier. Not all of that study's levels are settled.", "At a charge of +1, it has 6 O at 1.89 to 2.06 Å, where Sn had 6 O at 1.95 to 2.13 Å. At a charge of −1, it has 6 O at 2.08 to 2.46 Å, where Sn had 6 O at 1.95 to 2.13 Å.", "With self-interaction taken out, the study in r²SCAN traps an electron 1.11 eV from the conduction-band bottom, at a charge of 0. Methods can differ by half an eV or more on such a carrier, even on one structure.", "HSE06 often makes so wide a gap too narrow, by a few tenths of an eV or, in the widest, by over 2 eV, so levels may lie further from one edge or both than is given, and one just inside the true gap may be missed."], "on_the_method": {"known_error": "Twenty donors' levels were 0.13 eV from measured ones on average, but the eight deeper than 0.1 eV were 0.3 off and the worst 1.2."}}, "run_times": {"this_property": ["Our DFT code, r²SCAN single point (16 atoms, 48 k-points): 16 s on 4 vCPUs (Intel Xeon).", "Our DFT code, HSE06 single point with band energies (16 atoms, 48 k-points, bands at 2 k-points): 29 s on 16 vCPUs (AMD EPYC).", "Our DFT code, r²SCAN single point with band energies (16 atoms, 100 k-points, bands at 4 k-points): 20 s on 4 vCPUs (Intel Xeon).", "Our DFT code, r²SCAN DFPT Γ-point phonons, permittivity and Born charges with their ground state (16 atoms, 84 k-points, further k-points of its own for the field's response): 1.9 min on 16 vCPUs (Intel Xeon).", "pydefect, finite-size charge corrections, 16 runs: 2 to 3 s each on 4 vCPUs, summing to 40 s.", "Its runs, timed or not, include those on the perfect crystal, and the semilocal search for the defect's structures."]}}